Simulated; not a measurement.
{"formula": "Cs2KCu2F7", "space_group": "I4/mmm", "property": "relaxed structure and formation energy", "method": {"name": "r²SCAN+U (U = 3 eV on Cu)", "program": "dft", "known_error": "On oxides, oxysalts and halides of mono- and divalent Cu in our tests, each left out of the fit of its elements' energies, it missed measured formation enthalpies by 0.02 eV per atom on average. Its competing phases and elements may have used any of our builds. Put on one zero, their energies agreed within 0.13 meV per atom in nine of ten, but about one magnetic run in fifty ended in another state."}, "notes": ["A learned potential took the relaxation's first steps, and DFT finished it. No distortion of lower symmetry was looked for, except any that an order of spins or orbitals brings, so the crystal may be unstable against one.", "The hull is built from a list of measured and predicted phases of these elements, in the same method. Most of those were relaxed by a learned potential and then loosely by DFT, which in a few left the potential's cell as it was.", "The energies of the metals with a U, and of O₂, F₂ and Cl₂, each have a shift that is fitted to measured formation enthalpies.", "A label such as F1 counts that element's sites, in the structure's order.", "The formation energy is relative to bcc Cs, bcc K, Cu's fitted energy and F₂'s fitted energy.", "Our list of phases has no other structure of this formula, so none was compared.", "Its gap is called direct or indirect in the zone of the magnetic cell, which is twice as large as the crystal's primitive cell and folds its bands.", "In our tests on five chlorides and bromides, the gap in r²SCAN with a U was up to 1.5 eV too narrow. We have tested no fluoride, whose gap may be several eV too narrow.", "r²SCAN+U can choose the wrong magnetic order, or give one to a crystal that really has none."], "caution": "Some of these results are doubtful; see the notes after them.", "values": {"formation_energy_eV_per_atom": -2.476, "energy_above_hull_meV_per_atom": 29, "band_gap_eV": 1.98, "gap_is_direct": true, "least_direct_gap_eV": 1.98, "density_g_per_cm3": 4.77, "volume_Å3_per_atom": 16.4, "magnetic_order": "antiferromagnetic", "kind_of_order_is_decided_in_this_method": true, "net_moment_μB_per_formula_unit": 0.0, "dimensions_of_bonding": 3, "is_polar": false, "nearest_neighbours_Å": {"Cu–F": 1.89, "K–F": 2.83, "Cs–F": 2.98}, "neighbours": {"Cs": "9 F (4 at 2.98, 4 at 3.00 and 1 at 3.18 Å)", "K": "12 F (8 at 2.83 and 4 at 3.00 Å) [KF₁₂ cuboctahedron]", "Cu": "6 F (1 at 1.89, 1 at 1.91 and 4 at 2.12 Å) [CuF₆ octahedron, uneven bonds]", "F1": "2 Cu at 1.91 Å (180° apart) and 4 K at 3.00 Å", "F2": "1 Cu at 1.89 Å and 5 Cs (4 at 3.00 and 1 at 3.18 Å)", "F3": "2 Cu at 2.12 Å (178° apart), 2 K at 2.83 Å and 2 Cs at 2.98 Å"}, "shortest_distances_of_other_pairs_Å": {"K–Cu": 3.55, "Cs–Cu": 3.63, "Cu–Cu": 3.82, "Cs–K": 3.96}, "lowest_mixture_of_other_formulas": [{"formula": "Cs2CuF4", "space_group": "Cmce", "share_of_atoms": 0.583, "formation_energy_eV_per_atom": -2.568, "structure_is_by_analogy": true}, {"formula": "KCuF3", "space_group": "I4/mcm", "share_of_atoms": 0.417, "formation_energy_eV_per_atom": -2.417, "structure_is_from": "the Materials Project"}], "energy_above_that_mixture_meV_per_atom": 29}, "structure": {"cell": {"a": 4.239, "c": 21.898}, "sites": [["Cs", "4e", 0, 0, 0.1811], ["K", "2a", 0, 0, 0], ["Cu", "4e", 0, 0, 0.4128], ["F", "2b", 0, 0, 0.5], ["F", "4e", 0, 0, 0.3264], ["F", "8g", 0, 0.5, 0.0854]], "relaxed_in": "r²SCAN+U (U = 3 eV on Cu)", "before_relaxation": {"source": "a calculated one from the Alexandria database", "space_group": "I4/mmm", "cell": {"a": 4.228, "c": 22.681}, "sites": [["Cs", "4e", 0, 0, 0.1822], ["K", "2a", 0, 0, 0], ["Cu", "4e", 0, 0, 0.4123], ["F", "2b", 0, 0, 0.5], ["F", "4e", 0, 0, 0.3242], ["F", "8g", 0, 0.5, 0.0861]]}}, "notes_on_the_results": {"notes": ["Through its 6 F, Cu shares corners with 5 Cu (Cu–F–Cu 178 to 180°). That count leaves out Cs and K.", "In rougher runs, whose k-points may differ, another magnetic order lies only 2.9 meV per Cu above the one that is given, and has a gap in r²SCAN+U that is about 0.5 eV narrower.", "Occupations of the d shells' natural orbitals, out of 1 for each spin, with U = 3 eV on Cu: Cu, majority 1.00 × 3, 0.99 × 2 and minority 1.00 × 3, 0.99, 0.20.", "The electrons with a U may settle in several states, and this is the lowest that a search found in this cell."]}, "run_times": {"relaxation_and_ground_state": ["The learned potential PET-MAD, first guess at the structure, which DFT may not use (12 atoms): 9 s on 4 vCPUs (Intel Xeon).", "r²SCAN+U single point, 13 runs: from 13 s (12 atoms, 49 k-points, spin-polarised) to 48 s (24 atoms, 32 k-points, spin-polarised, light settings) on 4 vCPUs (Intel Xeon), summing to 5.2 min.", "r²SCAN+U single point, 3 runs (24 atoms, spin-polarised): from 11 s (36 k-points, light settings) to 29 s (100 k-points) on 16 vCPUs (Intel Xeon), summing to 53 s.", "r²SCAN+U search for the lowest filling of the orbitals, 2 runs (spin-polarised, light settings): 29 s (24 atoms, 9 k-points) and 51 s (12 atoms, 25 k-points) on 4 vCPUs (Intel Xeon).", "r²SCAN+U relaxation (12 atoms, 49 k-points, spin-polarised, 6 steps): 32 s on 4 vCPUs (Intel Xeon).", "r²SCAN+U single point with band energies, 2 runs (24 atoms, 100 k-points, spin-polarised): 28 s (bands at 11 k-points) and 45 s (bands at 48 k-points) on 16 vCPUs (Intel Xeon).", "Together these used 63 vCPU-minutes."]}}